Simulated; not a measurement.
{"formula": "Ac2Ti2O7", "space_group": "Cmc2_1", "property": "relaxed structure and formation energy", "method": {"name": "r²SCAN", "program": "dft", "known_error": "On oxides and halides in our tests, it missed measured formation enthalpies by 0.07 eV per atom and volumes by 1% on average."}, "notes": ["A learned potential took the relaxation's first steps, and DFT finished it. No distortion of lower symmetry was looked for, except any that an order of spins or orbitals brings, so the crystal may be unstable against one.", "The values with spin–orbit coupling rest on a further run, with no atom moved. All the others leave it out.", "The hull is built from a list of measured and predicted phases of these elements, in the same method. Most of those were relaxed by a learned potential and then loosely by DFT, which in a few left the potential's cell as it was.", "In our tests the cohesive energies of 22 transition metals missed by 0.4 eV per atom on average, and a compound carries its elements' errors in proportion.", "A label such as Ac1 counts that element's sites, in the structure's order.", "The formation energy is relative to fcc Ac, ω-Ti (lower in r²SCAN than its usual form) and O₂ molecules.", "Actinium has no stable isotope, so this crystal is radioactive.", "In a wide-gap oxide of Ti, V, Nb, Ta, Mo or W, the gap in r²SCAN is typically 0 to 15% below the measured edge of absorption, by our tests."], "structure": {"cell": {"a": 3.98, "b": 25.906, "c": 5.677}, "sites": [["Ac", "4a", 0, 0.0535, 0], ["Ac", "4a", 0, 0.1992, 0.4219], ["Ti", "4a", 0, 0.3358, 0.4519], ["Ti", "4a", 0, 0.4395, 0.9947], ["O", "4a", 0, 0.0515, 0.5176], ["O", "4a", 0, 0.155, 0.9864], ["O", "4a", 0, 0.2824, 0.6708], ["O", "4a", 0, 0.2954, 0.1978], ["O", "4a", 0, 0.3865, 0.7898], ["O", "4a", 0, 0.4045, 0.2966], ["O", "4a", 0, 0.4925, 0.7527]], "relaxed_in": "r²SCAN", "before_relaxation": {"source": "a guess, made by putting other elements into another crystal's structure, and relaxing or resizing it with learned potentials", "space_group": "Cmc2_1", "cell": {"a": 3.963, "b": 25.703, "c": 5.683}, "sites": [["Ac", "4a", 0, 0.0532, 0], ["Ac", "4a", 0, 0.1987, 0.4221], ["Ti", "4a", 0, 0.3355, 0.4555], ["Ti", "4a", 0, 0.4392, 0.9958], ["O", "4a", 0, 0.0514, 0.5153], ["O", "4a", 0, 0.1558, 0.9925], ["O", "4a", 0, 0.2812, 0.6734], ["O", "4a", 0, 0.2949, 0.2009], ["O", "4a", 0, 0.3843, 0.7948], ["O", "4a", 0, 0.4043, 0.2997], ["O", "4a", 0, 0.4921, 0.7442]]}}, "values": {"formation_energy_eV_per_atom": -3.639, "energy_above_hull_meV_per_atom": 0, "cohesive_energy_eV_per_atom": 6.94, "band_gap_eV": 3.28, "gap_is_direct": false, "least_direct_gap_eV": 3.33, "density_g_per_cm3": 7.51, "volume_Å3_per_atom": 13.31, "magnetic_order": "none", "formation_energy_with_spin_orbit_eV_per_atom": -3.635, "band_gap_with_spin_orbit_eV": 3.24, "least_direct_gap_with_spin_orbit_eV": 3.26, "dimensions_of_bonding": 3, "is_polar": true, "nearest_neighbours_Å": {"Ti–O": 1.78, "Ac–O": 2.49}, "neighbours": {"Ac1": "12 O at 2.55 to 3.01 Å [AcO₁₂ cuboctahedron]", "Ac2": "10 O at 2.49 to 3.40 Å [3 more O at 3.87 to 3.96 Å]", "Ti1 and Ti2": "6 O (5 at 1.78 to 2.01 and 1 at 2.29 to 2.32 Å) [TiO₆ octahedron, uneven bonds, angles 78 to 102°]", "O1": "2 Ti at 2.01 Å (165° apart) and 3 Ac (1 at 2.72, 1 at 2.74 and 1 at 2.94 Å)", "O2": "2 Ti at 2.01 Å (162° apart) and 3 Ac (1 at 2.63, 1 at 2.73 and 1 at 3.40 Å)", "O3 and O4": "1 Ti at 1.78 to 1.86 Å and 3 Ac at 2.49 to 2.80 Å", "O5 and O7": "2 Ti (1 at 1.80 to 1.94 and 1 at 2.29 to 2.32 Å) (165 to 175° apart) and 4 Ac at 2.73 to 3.08 Å", "O6": "2 Ti at 1.94 and 1.99 Å (144° apart) and 2 Ac at 2.55 Å"}, "shortest_distances_of_other_pairs_Å": {"Ac–Ti": 3.45, "Ti–Ti": 3.73, "Ac–Ac": 3.97}, "lowest_mixture_of_other_formulas": [{"formula": "Ac4Ti3O12", "space_group": "R-3", "share_of_atoms": 0.691, "formation_energy_eV_per_atom": -3.651, "structure_is_by_analogy": true}, {"formula": "Ac2Ti4O11", "space_group": "C2/c", "share_of_atoms": 0.309, "formation_energy_eV_per_atom": -3.536, "structure_is_by_analogy": true}], "energy_above_that_mixture_meV_per_atom": -23}, "notes_on_the_results": {"notes": ["Through its 12 O, Ac1 shares faces with 5 Ac and 8 Ti, and corners with 9 Ac. Through its 10 O, Ac2 shares faces with 3 Ac and 2 Ti, edges with 4 Ac and 3 Ti, and corners with 5 Ac and 2 Ti. Through its 6 O, Ti1 shares faces with 4 Ac, edges with 3 Ac, and corners with 4 Ti (Ti–O–Ti 144 to 165°). Through its 6 O, Ti2 shares faces with 6 Ac, and corners with 2 Ac and 6 Ti (Ti–O–Ti 144 to 175°).", "Learned potentials relaxed some other structures of this formula and put them higher, and DFT didn't calculate them. The nearest is in space group Fd-3m, and is estimated to lie about 140 meV per atom higher.", "The relaxed crystal is itself among the listed phases, one built by analogy with a form of La₂Ti₂O₇.", "No moments survive from a start with parallel spins.", "The band gap is indirect, from a point near k = (0.49, 0, 0.35) to Γ. The least direct gap lies at a point near k = (0, 0.33, 0). Here k is in the reciprocal axes of the conventional cell."]}, "run_times": {"relaxation_and_ground_state": ["The learned potential PET-MAD, first guess at the structure, which DFT may not use (22 atoms): 16 s on 4 vCPUs (Intel Xeon).", "r²SCAN single point, 2 runs (22 atoms): 34 s (20 k-points) and 2.8 min (40 k-points, spin-polarised) on 4 vCPUs (Intel Xeon).", "r²SCAN single point (22 atoms, 160 k-points): 45 s on 16 vCPUs (Intel Xeon).", "r²SCAN relaxation (22 atoms, 40 k-points, 14 steps): 2.2 min on 16 vCPUs (Intel Xeon).", "r²SCAN single point with band energies, 2 runs (22 atoms, 40 k-points): 28 s (bands at 33 k-points) and 51 s (bands at 63 k-points) on 16 vCPUs (Intel Xeon).", "r²SCAN+SOC single point with band energies (22 atoms, 20 k-points, bands at 13 k-points): 2.5 min on 16 vCPUs (Intel Xeon).", "Together these used 2.1 vCPU-hours."]}}